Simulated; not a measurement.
{"material": "amorphous Ge₆S₅₇Se₃₇", "nominal_atomic_percent": {"Ge": 6.0, "S": 57.0, "Se": 37.0}, "how_its_cells_were_made": "A learned potential (a NEP) cooled 6 melts of about 100 atoms (starting temperature 1200 K) at 0.7 K/ps, under 0.3 GPa, and another, PET-MAD, annealed them. VASP, in r²SCAN+rVV10 without spin, then relaxed each glass's atoms and volume at 0 K. The melts were cooled under a load, which was chosen to bring six trial glasses near their measured densities. So fast a quench leaves more disorder than a real glass has, and the composition may really crystallise or unmix.", "cell": "Number 4 of 6. One cell's values scatter about the glass's.", "atoms_in_the_cell": {"Ge": 6, "S": 57, "Se": 37}, "structure": {"method": "A learned potential's quench, last relaxed in r²SCAN+rVV10 by our DFT code.", "cubic_cell_side_angstrom": 14.206, "positions_angstrom": {"Ge": [[3.37, 9.51, 7.41], [4.16, 3.45, 6.3], [3.02, 6.04, 7.2], [4.41, 1.41, 3.34], [3.55, 10.87, 10.39], [1.7, 13.26, 11.76]], "S": [[13.28, 1.41, 14.05], [5.36, 0.37, 6.63], [2.64, 0.4, 13.25], [5.42, 3.05, 4.51], [5.1, 5.21, 7.34], [4.96, 13.48, 3.79], [5.23, 8.67, 8.34], [1.45, 11.25, 12.77], [12.39, 7.66, 12.86], [11.55, 5.42, 1.79], [4.18, 12.8, 2.01], [7.57, 10.25, 6.2], [10.17, 0.17, 3.39], [2.2, 1.48, 3.67], [11.45, 4.75, 9.16], [3.93, 1.63, 7.58], [2.15, 4.38, 5.99], [10.89, 4.96, 11.19], [13.85, 13.99, 11.1], [6.54, 0.77, 0.87], [13.38, 13.4, 3.56], [10.71, 9.84, 4.23], [10.13, 6.96, 2.25], [9.61, 7.93, 8.73], [2.16, 6.14, 9.28], [13.32, 0.77, 5.1], [9.76, 7.9, 0.54], [1.85, 3.39, 2.92], [13.82, 8.36, 3.61], [12.06, 10.24, 8.72], [8.57, 0.34, 8.74], [3.45, 10.69, 12.62], [3.09, 13.03, 10.02], [2.97, 1.92, 11.89], [8.11, 11.75, 12.62], [0.27, 8.98, 1.78], [11.14, 10.53, 2.36], [13.4, 5.0, 8.79], [8.44, 4.89, 7.95], [6.08, 3.05, 12.08], [3.72, 8.49, 1.28], [7.39, 8.81, 2.92], [2.06, 9.69, 9.23], [2.49, 7.94, 6.11], [13.78, 3.25, 0.52], [5.61, 10.28, 9.6], [2.26, 4.2, 9.85], [8.87, 3.41, 6.65], [3.6, 11.36, 6.2], [2.46, 5.87, 13.3], [9.94, 13.62, 1.49], [4.87, 1.87, 1.15], [11.47, 1.7, 8.4], [4.96, 6.73, 4.09], [7.61, 12.84, 9.2], [4.86, 1.74, 11.09], [1.62, 3.3, 0.91]], "Se": [[6.87, 9.99, 13.1], [13.92, 7.11, 11.47], [8.8, 3.46, 3.31], [9.28, 11.51, 1.64], [12.32, 5.1, 3.79], [0.2, 6.24, 3.82], [10.87, 11.47, 5.69], [7.99, 8.25, 11.91], [2.27, 9.87, 2.2], [11.82, 8.1, 8.3], [8.32, 3.59, 1.03], [11.02, 2.78, 6.5], [6.29, 9.93, 4.4], [13.91, 12.66, 7.71], [5.85, 12.8, 0.59], [14.02, 10.87, 6.01], [11.82, 9.92, 12.4], [5.56, 5.06, 11.29], [0.75, 12.11, 4.24], [0.68, 0.21, 6.5], [1.73, 7.82, 12.47], [13.75, 1.83, 11.84], [7.03, 6.6, 3.43], [9.16, 3.62, 11.24], [6.85, 13.01, 11.32], [0.44, 3.12, 8.97], [10.72, 13.88, 8.26], [10.39, 2.65, 0.23], [9.74, 1.66, 12.46], [5.21, 12.61, 7.45], [8.58, 12.16, 5.85], [8.33, 1.25, 3.99], [3.64, 6.54, 2.32], [8.65, 6.97, 7.04], [8.18, 6.68, 13.58], [4.64, 6.05, 13.22], [13.2, 10.42, 10.67]]}}, "density": {"method": "The volume that VASP's r²SCAN+rVV10 gave after the learned potential's quench.", "known_error": "It was about 4% under the measured density in 32 chalcogenide glasses and films.", "g_per_cm3": 3.0}, "thermal_conductivity": {"method": "Calculated by the harmonic theory of Allen and Feldman, in r²SCAN+rVV10 without spin, by our plane-wave PAW DFT code. That relaxed the cell's atoms again at its volume, to 0.003 eV/Å, and found its force constants by perturbation theory, at 300 eV and Γ. They were interpolated to 4×4×4 wavevectors, with the long-ranged forces of the Born charges. A mode's diffusivity sums its couplings to the others by the heat flux, and we gave that sum's delta function a Gaussian's standard deviation of 0.5 meV, which is four spacings of the lower half of the modes. The modes have Bose–Einstein statistics, and the structure is frozen at every temperature. Anharmonicity, the long free paths of sound waves, any electrons' heat and a film's interfaces are left out.", "known_error": "It usually reads low, and it failed its check on changes. For about 35 chalcogenide glasses and films at room temperature, it gave a median of about 0.75 of the measured value, and 0.6 to 1.15 for eight in ten. Most bulk selenides read about 0.7, as did Ge₂Sb₂Te₅, the best-measured film, while one laboratory's films and two Te-rich glasses mostly read high. It followed the changes among bulk Ge–Ga–Se glasses, but among like tellurides it did worse than assuming none. Other temperatures are unchecked, and many such glasses soften or crystallise below 600 K.", "cautions": ["Some of these results are doubtful; see the notes after them."], "at_300_k_w_per_m_k": 0.14, "along_x_y_and_z_at_300_k_w_per_m_k": [0.129, 0.162, 0.131], "by_temperature_w_per_m_k": {"100 K": 0.127, "150 K": 0.135, "200 K": 0.138, "250 K": 0.139, "300 K": 0.14, "400 K": 0.142, "500 K": 0.142, "600 K": 0.142}, "notes_on_the_results": {"cautions": ["In this cell, some interpolated modes away from Γ are imaginary, and are left out."]}}, "dielectric_response": {"method": "Perturbation theory in r²SCAN+rVV10 by our DFT code, on one shifted k-point, with the ions' part from the harmonic modes at Γ. One soft mode can dominate that part in a cell.", "known_error": "These weren't checked against measurements, and defect levels in a quenched cell's gap can inflate them. In 99 chalcogenide cells the electronic constant was a median 6% above that of a method in VASP, and the static one 9%.", "electronic_dielectric_constant": 5.48, "static_dielectric_constant": 6.55, "mean_born_charges_e": {"Ge": 2.59, "S": -0.38, "Se": 0.16}}, "run_times": ["r²SCAN+rVV10 relaxation, perturbation theory with a field and Allen–Feldman sums in our DFT code (100 atoms): 666 s on 16 vCPUs (AMD EPYC)."]}